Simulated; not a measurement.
{"title": "F₂ breaking the Ge–Si back bond of (*Si)₂(*SiF)GeF, on Si(100)-(2×1), with one F on each dimer atom", "sort": "cleavage of a back bond", "process": "chemical etching, by neutral molecules or atoms in a vacuum, with no ions, light or solvent", "equation": "(*Si)₂(*SiF)GeF + F₂(g) → (*Si)(*SiF)GeF₂ + *SiF", "notation": "A star marks an atom that is bound to the rest of the solid, a dot a dangling bond, and (g) one molecule or atom in the gas.", "surface": "Si(100)-(2×1), with one F on each dimer atom. Ge took the place of the reacting Si atom.", "molecules": ["F₂, fluorine"], "series": [{"series": "A molecule breaks one of a surface atom's bonds (the proton's relay: none; the surface: Si(100)-(2×1), with one F on each dimer atom; the site: 1; the bond: to *Si (a back bond); the atom's end groups: F; the atom's bonds to the solid: 3; the reacting element: Ge)", "what_changes": "the etchant", "here": "F₂"}, {"series": "A molecule breaks one of a surface atom's bonds (the etchant: F₂; the proton's relay: none; the surface: Si(100)-(2×1), with one F on each dimer atom; the site: 1; the atom's end groups: F; the atom's bonds to the solid: 3; the reacting element: Ge; the kind of bond: one to the solid)", "what_changes": "the bond", "here": "to *Si (a back bond)"}, {"series": "A molecule breaks one of a surface atom's bonds (the etchant: F₂; the proton's relay: none; the surface: Si(100)-(2×1), with one F on each dimer atom; the site: 1; the bond: to *Si (a back bond); the atom's end groups: F; the atom's bonds to the solid: 3)", "what_changes": "the reacting element", "here": "Ge"}, {"series": "A molecule breaks one of a surface atom's bonds (the etchant: F₂; the proton's relay: none; the surface: Si(100)-(2×1), with one F on each dimer atom; the site: 1; the atom's end groups at first: F; the reacting element: Ge; the kind of bond: one to the solid; the earlier steps' gas: F₂)", "what_changes": "the number of earlier steps on that atom, and where an atom has unlike bonds the one that breaks", "here": "0, (*Si)₂(*SiF)GeF, bond to *Si (a back bond)"}, {"series": "A molecule breaks one of a surface atom's bonds (the etchant: X₂; the proton's relay: none; the surface: Si(100)-(2×1), with one X on each dimer atom; the site: 1; the bond: to *Si (a back bond); the atom's end groups: X; the atom's bonds to the solid: 3; the reacting element: Ge)", "what_changes": "the halogen X", "here": "F"}], "method": {"slab": "The slab was cut from the bulk crystal, with 7 atomic layers and an H-capped back. The lowest 2 layers and their H are held. For this record DFT relaxed all but the 32 held atoms of the slab's 80 (GeSi₅₅H₁₆F₈), in a periodic cell of 10.87 by 10.87 Å at 90° (1.18 nm²) that is 22.5 Å high.", "dft": "Plane-wave PAW DFT, with a cutoff of 570 eV (around which the plane waves fade out), a 2×2 mesh of k-points shifted from Γ by 0.5 and 0.5 of a step, Gaussian smearing of 0.01 eV and a dipole correction. Each gas is one molecule in a box, at the same cutoff. Structures were converged on r²SCAN+rVV10's own forces, to 0.03 eV/Å unless a doubt says otherwise, by our optimiser, in which a learned potential only chooses the next point. Each energy is then a single point with a search for lower electronic states, magnetic ones included. The values in HSE06-D3(BJ), rev-vdW-DF2, RPBE and ωB97M-V are such single points on r²SCAN+rVV10's structures, and not those methods' own minima or saddles. RPBE has no dispersion term, so can put a state that dispersion binds, as it does a large adsorbed molecule, far too high.", "search": "Paths were searched with the potential PET-MAD (PET-MAD-S 1.6, learned from r²SCAN without spin), with D3(BJ) added. From 2 choices of reacting atoms it relaxed 80 poses with the bonds half made, tried to climb from 16 of them to saddles, and drove the bonds from 26 other starts, and found 0 paths. A path, or another reaction altogether, may exist. Beside those counts, a second search from 40 new starts, with another learned potential, offered DFT no further path. Paths that begin after some other reaction were refused. That was so for 37 of the first search's tries, so another reaction may come first. Products with no other broken bond were also sought from every side of the bond. In a further try DFT led the etchant to the bond along 1 open line, which PET-MAD had helped to choose. On a line, one of the etchant's atoms was held near points 0.2 Å apart while the rest relaxed roughly, and was then let go. Saddles were sought freely from the humps of any line that ended as asked. Of 1 start, none gave the step's new bonds with no other change, and 1 took the etchant to another atom or bond.", "zero_point_terms": "They are harmonic, from the vibrations of 11 atoms at and around the reacting bonds, with all the others held.", "warnings": "The optimiser's points go through the program's interface for dynamics, which can warn of a trajectory's energy whenever the search jumps to an unrelated structure. A real change of electronic state at a given structure shows against its single point, and is then listed as a doubt."}, "known_errors": ["Where 17 saddles from the same search were set against experiments, mostly for small molecules on silicon and metals, r²SCAN+rVV10's energy from the gas was off by 0.38 eV on average (70% of their mean size), and too low in 16. Against seven measured activation energies of eliminations from silanes, halodisilanes and germanes in the gas, r²SCAN+rVV10 with zero-point terms was off by 0.18 eV on average (8%), and missed our mark on the changes between like reactions (0.28 eV off, or about 100% of their mean size). On those molecules ωB97M-V (7%) and CCSD(T) (5%) met our marks. The highest step of one atom's removal didn't predict the measured activation energies of eight whole etches of Si and SiO₂, and missed our mark. Three of those, all by halogens or their atoms, had a stage for which no path to a stable product was found, and the other five were off by 0.8 eV on average (about 80%).", "In a random 44 steps with a whole barrier, a harder search from another seed moved that by a mean 0.04 eV (3%), and lowered no highest saddle by over 0.05 eV, but in two it found only a barrier 0.3 or 0.5 eV (5 or 48%) higher. Of eight with a partial or stray path, it lowered one by 1.05 eV (75% of those barriers' mean). Of 11 with no barrier, it gave a saddle in one. ", "Energies are electronic ones, extrapolated to no smearing, with no zero-point, thermal or entropy terms and no spin–orbit coupling. They hold for this slab and coverage, and the slab's size wasn't varied for this case."], "doubts": ["In this step both of the molecule's halves form new bonds. A step in which one atom is taken and the rest escapes as a radical wasn't searched, and may be easier."], "reacting_bonds": {"mechanism_searched": "The reacting Ge atom gains F, and the Si atom from which it parts gains F.", "where_the_product's_search_began": "directly", "bonds_to_form": ["Ge49–F81", "Si41–F82"], "bonds_to_break": ["F81–F82", "Ge49–Si41"]}, "outcome": "No path for this step was found, so the barrier is unknown. The search ended thus: “The search with the potential found no path.” The product is the lowest that a separate search with the potential found, relaxed by DFT. But a freer search for the etchant's first reaction there, which has a record of its own, did find a path on which this bond parts.", "values": [{"quantity": "barrier", "definition": "No path was found.", "eV": null}, {"quantity": "reaction energy", "definition": "The energy of the surface after the step less that of the reactants apart. It's negative where the step releases energy.", "eV": {"r²SCAN+rVV10": -6.43, "HSE06-D3(BJ)": -6.08, "rev-vdW-DF2": -6.04, "RPBE": -5.38, "ωB97M-V": -6.45}, "agreement": "The slab's 4 methods with dispersion agree on the sign, and span 0.41 eV, or 6% of r²SCAN+rVV10's value. RPBE, without dispersion, has the same sign as r²SCAN+rVV10.", "zero_point_term_to_add_eV": {"r²SCAN+rVV10": 0.06}}], "states": {"about": "All of these are r²SCAN+rVV10's, unless a key names another method. An atom's number is its place in the cell, and a bonded neighbour is any atom within about 1.3 times the sum of the covalent radii, which at a saddle can be a mere contact. Energies count from the surface before the step, with any arriving gas far away. Bader's charges are left out where their basins were doubtful, and on a slab with covalent bonds between like atoms, where their signs can mislead. Löwdin's are on another scale, and are too positive by the electrons that their orbitals miss, as their mean shows. A slab's gap and edges are those of the whole thin slab at its k-points, surface states and underside included, so they aren't the material's own. Those points omit Γ, so they can overstate even the slab's gap, and serve only to compare states. Where a molecule has no bound empty level, its LUMO is a state of its box. The dipole is the whole cell's, and is positive where its positive end is on top.", "in_order": [{"state": "the surface before the step", "is": "a minimum", "lengths_Å": {"Ge49–Si41": 2.39}, "bonded_neighbours_Å": {"Si41": "Si50 2.35, Si37 2.36, Si34 2.36, Ge49 2.39", "Ge49": "F73 1.75, Si48 2.39, Si41 2.39, Si52 2.46"}, "loewdin_charges_e": {"Si41": -0.02, "Ge49": 0.53, "mean of all atoms": 0.04}, "gap_eV": {"r²SCAN+rVV10": 1.43, "HSE06-D3(BJ)": 1.88}, "band_edges_from_the_vacuum_eV": {"r²SCAN+rVV10": {"highest_filled": -6.86, "lowest_empty": -5.43}, "HSE06-D3(BJ)": {"highest_filled": -7.23, "lowest_empty": -5.35}}, "dipole_e_Å": -1.1}, {"state": "the arriving gas", "is": "a molecule of F₂", "lengths_Å": {"F81–F82": 1.4}, "bonded_neighbours_Å": {"F81": "F82 1.40", "F82": "F81 1.40"}, "loewdin_charges_e": {"F81": 0.02, "F82": 0.02, "mean of all atoms": 0.02}, "homo_lumo_gap_eV": {"r²SCAN+rVV10": 4.73, "HSE06-D3(BJ)": 7.19}}, {"state": "the surface after the step", "is": "a minimum", "energy_eV": -6.43, "lengths_Å": {"Ge49–F81": 1.72, "Si41–F82": 1.63, "F81–F82": 2.55, "Ge49–Si41": 3.72}, "bonded_neighbours_Å": {"Si41": "F82 1.63, Si34 2.33, Si50 2.35, Si37 2.36", "Ge49": "F81 1.72, F73 1.78, Si52 2.44, Si48 2.45", "F81": "Ge49 1.72", "F82": "Si41 1.63"}, "loewdin_charges_e": {"Si41": 0.6, "Ge49": 1.02, "F81": -0.45, "F82": -0.46, "mean of all atoms": 0.04}, "gap_eV": {"r²SCAN+rVV10": 1.6, "HSE06-D3(BJ)": 2.05}, "band_edges_from_the_vacuum_eV": {"r²SCAN+rVV10": {"highest_filled": -7.09, "lowest_empty": -5.5}, "HSE06-D3(BJ)": {"highest_filled": -7.48, "lowest_empty": -5.43}}, "dipole_e_Å": -1.23}]}, "structures": {"about": "Positions in Å of the reacting groups and the atoms that hold them, with the vacuum along +z. The minima and saddles are r²SCAN+rVV10's. The slab is periodic in its plane, so two bonded atoms may be printed a cell apart.", "the surface before the step": "Si34 2.72 8.16 12.46; Si37 5.44 5.44 12.26; Si41 4.15 6.77 13.72; Si48 1.38 4.00 13.72; Ge49 3.23 4.92 14.92; Si50 5.95 7.67 14.94; Si52 4.98 3.18 14.94; F73 2.79 5.36 16.55", "the surface after the step": "Si34 2.72 8.25 12.35; Si37 5.38 5.43 12.28; Si41 4.19 6.96 13.62; Si48 1.38 3.90 13.86; Ge49 3.05 4.05 15.65; Si50 5.98 7.71 14.94; Si52 5.15 2.98 15.02; F73 2.58 2.62 16.59; F81 2.99 5.19 16.94; F82 3.11 6.27 14.62"}, "run_times": ["r²SCAN+rVV10 relaxation, with the learned potential PET-MAD choosing the steps, 7 runs (80 to 82 atoms): 29 to 143 s each on 16 vCPUs (AMD EPYC, AMD EPYC 9755).", "r²SCAN+rVV10 single point, with a search for lower electronic states, 10 runs (80 to 82 atoms): 47 to 247 s each on 16 vCPUs (AMD EPYC, Intel Xeon).", "search for the step's paths with the learned potential PET-MAD and D3(BJ), 2 runs (82 atoms): 865 to 2,377 s each on 16 vCPUs (AMD EPYC).", "starts for a second search with the learned potential PET-MAD and D3(BJ), 2 runs (82 atoms): 135 to 197 s each on 8 vCPUs (Intel Xeon).", "searches for saddles and their ends with a learned potential, and not DFT, 2 runs (82 atoms): 34 to 158 s each on one shared H100.", "search for the lowest product with the learned potential PET-MAD and D3(BJ) (82 atoms): 98 s on 16 vCPUs (Intel Xeon).", "r²SCAN+rVV10 relaxation of a molecule in the DFT code, with the learned potential PET-MAD choosing the steps (2 atoms): 16 s on 8 vCPUs (AMD EPYC).", "r²SCAN+rVV10 single point of a molecule in the DFT code, with a search for lower electronic states (2 atoms): 18 s on 8 vCPUs (AMD EPYC).", "rev-vdW-DF2 single point of a molecule in the DFT code, with a search for lower electronic states (2 atoms): 8 s on 8 vCPUs (AMD EPYC).", "RPBE single point of a molecule in the DFT code, with a search for lower electronic states (2 atoms): 5 s on 8 vCPUs (AMD EPYC).", "HSE06-D3(BJ) single point of a molecule in the DFT code, with a search for lower electronic states (2 atoms): 14 s on 8 vCPUs (AMD EPYC).", "ωB97M-V single point of a molecule in the DFT code, with a search for lower electronic states (2 atoms): 33 s on 8 vCPUs (AMD EPYC).", "rev-vdW-DF2 single point, with a search for lower electronic states, 3 runs (80 to 82 atoms): 36 to 96 s each on 16 vCPUs (AMD EPYC, Intel Xeon).", "RPBE single point, with a search for lower electronic states, 3 runs (80 to 82 atoms): 25 to 35 s each on 16 vCPUs (AMD EPYC).", "HSE06-D3(BJ) single point, with a search for lower electronic states, 2 runs (80 to 82 atoms): 13 to 14 s each on one H200.", "ωB97M-V single point, with a search for lower electronic states, 2 runs (80 to 82 atoms): 32 to 34 s each on one H200.", "r²SCAN+rVV10 force constants by finite differences in the DFT code, 6 runs (80 to 82 atoms): 414 to 919 s each on 16 vCPUs (AMD EPYC 9755, Intel Xeon 6975P-C).", "r²SCAN+rVV10 force constants by finite differences in the DFT code (2 atoms): 20 s on 8 vCPUs (AMD EPYC).", "r²SCAN+rVV10 search for saddles and their ends in the DFT code, with the learned potential PET-MAD choosing the steps (82 atoms): 1,237 s on 16 vCPUs (Intel Xeon 6975P-C).", "HSE06-D3(BJ) single point, with a search for lower electronic states (80 atoms): 17 s on one H100.", "rev-vdW-DF2 single points on 3 structures in the DFT code, with a search for lower electronic states (82 atoms): 473 s on 16 vCPUs (Intel Xeon).", "RPBE single points on 3 structures in the DFT code, with a search for lower electronic states (82 atoms): 217 s on 16 vCPUs (AMD EPYC).", "HSE06-D3(BJ) single points on 3 structures in the DFT code, with a search for lower electronic states (82 atoms): 1,281 s on 16 vCPUs (AMD EPYC).", "search for open lines to the bond with the learned potential PET-MAD and D3(BJ) (82 atoms): 484 s on 16 vCPUs (AMD EPYC).", "r²SCAN+rVV10 search for a direct attack in the DFT code, with the learned potential PET-MAD choosing the steps (82 atoms): 567 s on 16 vCPUs (Intel Xeon).", "search for an intact product with the learned potential PET-MAD and D3(BJ) (82 atoms): 328 s on 16 vCPUs (AMD EPYC)."]}